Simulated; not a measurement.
{"conductor": "NbAs (TaAs type)", "space_group": "I4_1md (109)", "shape": "a free-standing (100) film", "atoms_in_the_bare_cut's_repeat": "Nb8As8", "cover_on_the_upper_face": "F", "nominal_thickness_nm_at_r²SCAN's_lattice": 0.69, "series": ["The (100) films of NbAs (TaAs type), with F on the upper face", "Covers on the 0.69 nm (100) film of NbAs (TaAs type)"], "about": "The ballistic conductance counts the channels that are open along the current, with the atoms at rest. It's the most that this perfect periodic structure could pass, with ideal contacts, and isn't a resistivity: a real line conducts far less once it's longer than a mean free path, and roughness can scatter its surface's states most.", "method": "Plane-wave PAW DFT in VASP, in r²SCAN, PBEsol, RPBE and PBEsol+SOC, at 450 eV, with the datasets F, As and Nb_pv, about 13 Å of vacuum and no dipole correction. The structure is r²SCAN's, and in PBEsol and RPBE it's scaled evenly to that method's own bulk volume, without being relaxed again. PBEsol+SOC adds spin–orbit coupling to PBEsol's converged potential, without further self-consistency. The self-consistent run, which gives the work function, has a Gaussian smearing of 0.06 eV, and k-points that span 60 Å or more. In its fixed potential we took the bands and their slopes at 85 k-points in r²SCAN. Our own script then continued each level linearly across its cell of that mesh, found the chemical potential at 300 K, and averaged the number of open channels over the electrons' energies. The bulk's values are calculated likewise, along the same direction, with our tests' finer mesh and shorter step, which may still leave them a few per cent too high. The nominal thickness is that of a layer that holds the conductor's atoms at the bulk's mean volume for an atom. The adsorption energy is over the bare film and half of a molecule of F2, at 0 K and with no zero-point energy, so a negative one binds. 1 fΩ m² is 10⁻¹⁵ Ω m², and one quantum is 77.5 µS.", "structure_found_by": "It's a flat cut through the crystal. It keeps r²SCAN's bulk lattice along its plane, in the shortest repeat. PBEsol relaxed all its atoms, both as cut and from a shaken start with no symmetry. The shaken one ended no lower, to within 6 meV, so r²SCAN then relaxed the other. Longer repeats and other packings weren't searched, so it needn't be the lowest form, and a real film might reconstruct or break up. One F atom in each repeat was then set on the upper face at 6 places in turn, and the whole film was shaken and relaxed in PBEsol. Those ended up to 2.24 eV apart, and r²SCAN relaxed the lowest, in any symmetry that it nearly had and that cost it no energy. It did the same for the next that was over 0.02 eV higher, and this is the lower of the two. Other coverages, other orders and starts beneath the face weren't tried. The cover has one atom in each repeat of the bare film, or 2.4 per nm². It's perfectly ordered, so it changes the bands but scatters nothing. Its atoms lie 3.5 Å apart, in rows that are 11.8 Å apart and run at 0° to [010] and 90° to [001]. r²SCAN's relaxation has 0.1 eV of smearing, and k-points that span 40 Å or more. With those it also tried a start with parallel moments and one with mixed signs. Moments lowered it, but were all under 0.1 μB once it had relaxed again, so the final runs start with no spin. r²SCAN was also searched again with its final run's settings, from parallel and mixed moments, and the lowest settled state is taken if it's over 3 meV lower, in that method alone and with no further relaxation. Another magnetic order may be lower still. The bare film, with which it's compared, is magnetic in r²SCAN.", "tests": "Our sums gave free electrons' exact conductance within 1% in one, two and three dimensions, but they can miscount at a node or a small gap, usually upwards, unless the mesh there is very fine. Several metals' bulk conductances are within about 1% of those that a second code, our DFT code, gave by another method, and CoSi's and CuAl2's within 3%. A finer mesh moved most tested bulks' by at most about 1%. In seven films, of Cu, Ru, Mo, NiAl, MoP, CoSi and NbAs, a cutoff of 600 eV, 5 Å more vacuum, denser k-points or a finer mesh for the bands moved r²SCAN's conductance by at most 1.1%, its excess energy by 0.4% and its work function by 0.03 eV (0.7%). ", "lab_check": "The conductance hasn't been checked against measurements. The work functions missed our check, on 24 clean faces of ten elements, in films of 1.5 nm or more, against Derry, Kern and Worth's recommended values (as arXiv:1902.07811 quotes them). On average r²SCAN's were 0.28 eV (5.9%) off, PBEsol's 0.20 eV (4.2%) and RPBE's 0.41 eV (8.7%), mostly too low, where our mark was 5%. Their changes between faces were 38 to 43% off, against a mark of 35%, though about 89% had the right sign.", "doubts": ["Some of these results are doubtful; see the notes after them."], "results": {"r²SCAN": {"ballistic_conductance_along": {"[010]": {"in_quanta_of_2e2_over_h_per_nm_of_width": 2.6, "per_area_of_the_cross_section_per_fOhm_m2": 0.29, "the_bulk's_per_fOhm_m2": 0.0468, "over_the_bulk's": 6.2, "over_the_bare_film's": 0.697, "quanta_with_the_chemical_potential_shifted_by_eV": {"-0.2": 3.52, "-0.1": 2.62, "+0.1": 3.29, "+0.2": 3.14}, "percent_in_the_up_spin": 43}, "[001]": {"in_quanta_of_2e2_over_h_per_nm_of_width": 1.59, "per_area_of_the_cross_section_per_fOhm_m2": 0.177, "the_bulk's_per_fOhm_m2": 0.021, "over_the_bulk's": 8.43, "over_the_bare_film's": 0.89, "quanta_with_the_chemical_potential_shifted_by_eV": {"-0.2": 1.18, "-0.1": 1.44, "+0.1": 1.72, "+0.2": 1.59}, "percent_in_the_up_spin": 47}}, "density_of_states_at_the_chemical_potential_per_eV_and_atom_of_the_conductor": 0.482, "the_bulk's_density_of_states": 0.0445, "mean_of_the_two_faces'_work_functions_eV": 4.54, "adsorption_energy_eV_per_atom": -5.17, "moments_in_the_atoms'_spheres_muB": {"least": -0.02, "most": 0.06, "sum": 0.08}, "another_state_of_the_spins": {"from": "the relaxation's own state, so the values above are from larger starting moments", "the_cell's_energy_over_the_state_above_eV": 0.009, "moments_muB": "none", "conductance_per_area_per_fOhm_m2": {"[010]": 0.318, "[001]": 0.183}}}, "PBEsol": {"lengths_scaled_by": 0.9915, "ballistic_conductance_along": {"[010]": {"in_quanta_of_2e2_over_h_per_nm_of_width": 3.16, "per_area_of_the_cross_section_per_fOhm_m2": 0.356, "the_bulk's_per_fOhm_m2": 0.0501, "over_the_bulk's": 7.11, "over_the_bare_film's": 0.716, "quanta_with_the_chemical_potential_shifted_by_eV": {"-0.2": 3.86, "-0.1": 2.97, "+0.1": 3.43, "+0.2": 3.0}}, "[001]": {"in_quanta_of_2e2_over_h_per_nm_of_width": 1.87, "per_area_of_the_cross_section_per_fOhm_m2": 0.21, "the_bulk's_per_fOhm_m2": 0.0226, "over_the_bulk's": 9.33, "over_the_bare_film's": 0.836, "quanta_with_the_chemical_potential_shifted_by_eV": {"-0.2": 0.984, "-0.1": 1.47, "+0.1": 1.95, "+0.2": 1.76}}}, "density_of_states_at_the_chemical_potential_per_eV_and_atom_of_the_conductor": 0.737, "the_bulk's_density_of_states": 0.0483, "mean_of_the_two_faces'_work_functions_eV": 4.52, "adsorption_energy_eV_per_atom": -4.94}, "RPBE": {"lengths_scaled_by": 1.0074, "ballistic_conductance_along": {"[010]": {"in_quanta_of_2e2_over_h_per_nm_of_width": 3.09, "per_area_of_the_cross_section_per_fOhm_m2": 0.343, "the_bulk's_per_fOhm_m2": 0.0495, "over_the_bulk's": 6.93, "over_the_bare_film's": 0.733, "quanta_with_the_chemical_potential_shifted_by_eV": {"-0.2": 3.73, "-0.1": 2.89, "+0.1": 3.36, "+0.2": 2.94}}, "[001]": {"in_quanta_of_2e2_over_h_per_nm_of_width": 1.75, "per_area_of_the_cross_section_per_fOhm_m2": 0.193, "the_bulk's_per_fOhm_m2": 0.0224, "over_the_bulk's": 8.62, "over_the_bare_film's": 0.812, "quanta_with_the_chemical_potential_shifted_by_eV": {"-0.2": 0.857, "-0.1": 1.48, "+0.1": 1.77, "+0.2": 1.65}}}, "density_of_states_at_the_chemical_potential_per_eV_and_atom_of_the_conductor": 0.725, "the_bulk's_density_of_states": 0.0529, "mean_of_the_two_faces'_work_functions_eV": 4.36, "adsorption_energy_eV_per_atom": -4.61}, "PBEsol+SOC": {"lengths_scaled_by": 0.9915, "ballistic_conductance_along": {"[010]": {"in_quanta_of_2e2_over_h_per_nm_of_width": 3.12, "per_area_of_the_cross_section_per_fOhm_m2": 0.351, "the_bulk's_per_fOhm_m2": 0.0419, "over_the_bulk's": 8.37, "over_the_bare_film's": 0.761, "quanta_with_the_chemical_potential_shifted_by_eV": {"-0.2": 3.82, "-0.1": 2.99, "+0.1": 3.4, "+0.2": 2.94}}, "[001]": {"in_quanta_of_2e2_over_h_per_nm_of_width": 1.91, "per_area_of_the_cross_section_per_fOhm_m2": 0.216, "the_bulk's_per_fOhm_m2": 0.0199, "over_the_bulk's": 10.8, "over_the_bare_film's": 0.943, "quanta_with_the_chemical_potential_shifted_by_eV": {"-0.2": 0.987, "-0.1": 1.47, "+0.1": 1.93, "+0.2": 1.69}}}, "density_of_states_at_the_chemical_potential_per_eV_and_atom_of_the_conductor": 0.722, "the_bulk's_density_of_states": 0.0473}}, "agreement_on_the_conductance_per_area": {"[010]": {"range_across_methods_as_percent_of_their_mean": 20, "it_is": "above the bulk's in every method"}, "[001]": {"range_across_methods_as_percent_of_their_mean": 19, "it_is": "above the bulk's in every method"}}, "inside_the_film": {"about": "In r²SCAN. The shares of the conductance along [010] weigh each state by its projections on the atoms' spheres, which favour d orbitals.", "layers": 4, "spacings_of_the_top_layers_in_the_bulk_and_here_A": [[1.735, 1.623], [1.735, 1.822], [1.735, 1.629]], "the_cover": {"atoms_per_nm2": 2.4, "height_over_the_conductor's_highest_atom_A": 1.0, "bonds_within_1.25_times_its_shortest_A": {"Nb": [2.29, 2.29, 2.29]}, "percent_of_the_conductance": 0.6}, "percent_of_the_conductance_by_layer_from_the_top": [["Nb2As2", 24.4], ["Nb2As2", 22.5], ["Nb2As2", 23.3], ["Nb2As2", 29.3]]}, "structure_in_r²SCAN": {"repeat_A": [[3.4692, 0.0, 0.0], [0.0, 11.7848, 0.0]], "currents'_directions": {"[010]": [1.0, 0.0, 0.0], "[001]": [0.0, -1.0, 0.0]}, "atoms_A": [["As", -0.008, 9.934, 7.287], ["As", 1.727, 1.23, 7.41], ["Nb", -0.008, 3.158, 7.731], ["Nb", 1.727, 5.468, 7.664], ["As", 1.727, 3.861, 9.541], ["As", -0.008, 6.755, 9.13], ["Nb", 1.727, 8.814, 8.919], ["Nb", -0.008, 0.039, 9.016], ["As", -0.008, 9.731, 10.609], ["As", 1.727, 0.882, 10.95], ["Nb", -0.008, 2.935, 11.229], ["Nb", 1.727, 5.961, 11.104], ["As", 1.727, 4.067, 12.849], ["As", -0.008, 7.147, 12.669], ["Nb", 1.727, 9.083, 12.42], ["Nb", -0.008, -0.392, 12.448], ["F", 1.727, 10.877, 13.85]]}, "notes_on_the_results": {"doubts": ["It has moments in r²SCAN, unlike the bulk in these runs. r²SCAN tends to overestimate a metal's moments, so they may be too large or spurious.", "Only r²SCAN's values are of a state with spin, as the other methods' final runs have none, which is part of their spread.", "In r²SCAN two starts ended in different states of the spins. "]}, "run_times": ["r²SCAN relaxation of a bulk crystal, in VASP, 2 runs (4 atoms): 49 to 277 s each on 16 vCPUs (AMD EPYC).", "r²SCAN bands of a bulk crystal, in VASP (4 atoms): 8,225 s on 32 vCPUs (AMD EPYC).", "PBEsol relaxation of a bulk crystal, in VASP, 2 runs (4 atoms): 22 to 97 s each on 16 vCPUs (AMD EPYC, Intel Xeon).", "PBEsol bands of a bulk crystal, in VASP (4 atoms): 2,937 s on 32 vCPUs (AMD EPYC).", "RPBE relaxation of a bulk crystal, in VASP, 2 runs (4 atoms): 27 to 112 s each on 16 vCPUs (AMD EPYC, Intel Xeon).", "RPBE bands of a bulk crystal, in VASP (4 atoms): 5,113 s on 32 vCPUs (AMD EPYC).", "PBEsol bands with spin–orbit coupling of a bulk crystal, in VASP (4 atoms): 16,429 s on 32 vCPUs (AMD EPYC).", "PBEsol relaxation of a film, in VASP, 10 runs (16 to 17 atoms): 101 to 3,382 s each on 32 vCPUs (AMD EPYC, Intel Xeon).", "r²SCAN relaxation of a film, in VASP, 6 runs (16 to 17 atoms): 475 to 1,794 s each on 32 vCPUs (AMD EPYC, Intel Xeon).", "r²SCAN single point of a film, in VASP, 11 runs (16 to 17 atoms): 289 to 2,748 s each on 32 vCPUs (AMD EPYC, Intel Xeon).", "r²SCAN bands of a film, in VASP, 4 runs (16 to 17 atoms): 1,156 to 6,506 s each on 32 vCPUs (AMD EPYC, Intel Xeon).", "r²SCAN single point of a bulk crystal, in VASP (4 atoms): 173 s on 16 vCPUs (Intel Xeon).", "PBEsol bands of a film, in VASP, 2 runs (16 to 17 atoms): 578 to 990 s each on 32 vCPUs (AMD EPYC, Intel Xeon).", "PBEsol single point of a bulk crystal, in VASP (4 atoms): 72 s on 16 vCPUs (AMD EPYC).", "RPBE bands of a film, in VASP, 2 runs (16 to 17 atoms): 911 to 942 s each on 32 vCPUs (AMD EPYC, Intel Xeon).", "RPBE single point of a bulk crystal, in VASP (4 atoms): 56 s on 16 vCPUs (Intel Xeon).", "PBEsol bands with spin–orbit coupling of a film, in VASP, 2 runs (16 to 17 atoms): 2,488 to 4,945 s each on 32 vCPUs (Intel Xeon).", "PBEsol relaxation of a film, in VASP, which ended unfinished (17 atoms): 3,069 s on 32 vCPUs (Intel Xeon).", "r²SCAN relaxation of a molecule, in VASP, 2 runs (2 atoms): 22 to 31 s each on 16 vCPUs (AMD EPYC).", "r²SCAN single point of a molecule, in VASP (2 atoms): 42 s on 16 vCPUs (AMD EPYC).", "PBEsol single point of a film, in VASP (16 atoms): 174 s on 32 vCPUs (Intel Xeon).", "PBEsol relaxation of a molecule, in VASP, 2 runs (2 atoms): 6 to 47 s each on 16 vCPUs (AMD EPYC).", "PBEsol single point of a molecule, in VASP (2 atoms): 12 s on 16 vCPUs (AMD EPYC).", "RPBE single point of a film, in VASP (16 atoms): 264 s on 32 vCPUs (Intel Xeon).", "RPBE relaxation of a molecule, in VASP, 2 runs (2 atoms): 8 to 17 s each on 16 vCPUs (AMD EPYC).", "RPBE single point of a molecule, in VASP (2 atoms): 12 s on 16 vCPUs (AMD EPYC)."]}